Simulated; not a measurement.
{"material": "TiN(001) on V-ended V₂AlC(0001) (211 MAX structure)", "family": "metal films on conducting carbides and nitrides", "design": {"metal": "TiN(001)", "substrate": "V2AlC(0001):V"}, "interface": "TiN(001) on V-ended V₂AlC(0001) (211 MAX structure)", "metal_structure": "rock salt", "model": "A clean film on a clean face, at 0 K. It is strained to a common cell with at least six of its atoms to a layer, and never to a smaller one or a multiple of that, even where the two lattices match, so it usually meets the face at many different sites. The work of adhesion is the work to part them, or twice the metal's surface energy if that is less. The contact angle follows from it by the Young–Dupré equation.", "method": "r²SCAN+rVV10 with PAW at 450 eV, in the DFT code. The learned potential PET-MAD searched for the face's reconstruction and the film's placing, and DFT relaxed the lowest that it found, with the ceramic's lower half held and the film's outer layers rigid. There is no dipole correction. Each material's crystal and surface energy, and an insulator's band edges, were calculated once beforehand, and aren't among this design's timed runs.", "check_against_measurements": {"summary": "The work of adhesion was compared with published wetting, mostly read at second hand (Samsonov 1980, Xiao 1996, Nicholas 1998, Frage 2002, and others). Nearly all is of liquid drops, whose works were divided by 0.78, the median ratio of the liquids' measured tensions to the calculated surface energies. Only six pairs on these crystals were scored, too few for a verdict. Changes between Ag, Cu, Co and Ni on TiN were 0.89 J/m² off, against 1.68 for predicting none. The one change of substrate was 2.7 J/m² off, against a single doubtful angle for Co on ZrN, so the least change is supported only for a change of metal. On TiN and TiC, Ag, Cu, Co and Sn came out 0.5 to 1.2 J/m² too high. Pairs that reacted in the laboratory or were disputed were left out, though some are allowed here, such as Co on TiC. The angle was not scored, and the height is unchecked. Those six are all on the rock salt structure. Two that were found later, Cu on Mo₂C and Ag on Ti₂SnC, were missed by 0.1 and 0.2 J/m². The second was calculated to wet fully, so its value is just twice silver's surface energy. The other structures are unchecked, as are films of Sb, Bi and compounds.", "properties": {"work of adhesion": {"bar": "missed, with an error in a change of 1.30 J/m² where at most 0.45 was allowed, on 4 independent changes where 8 were needed", "least_change_taken_as_resolved": "1.5 J/m²"}}}, "warnings": ["This face's ending names its highest atoms, or an ionic crystal's highest cation, which needn't make up its whole outer plane.", "The film is perfectly ordered, and none of its elements is let gather at a face. Its contact angle is only formal."], "caution": "Some of these results are doubtful; see the notes after them.", "work_of_adhesion_J_per_m2": 3.11, "work_to_part_J_per_m2": 3.11, "work_to_part_before_sides_relax_J_per_m2": 4.23, "work_to_part_by_PET_MAD_J_per_m2": 2.68, "given_back_as_sides_relax_J_per_m2": {"film": 0.81, "ceramic": 0.3}, "contact_angle_degrees": 42, "metal_surface_energy_J_per_m2": 1.78, "ceramic_surface_energy_mean_of_both_faces_J_per_m2": 2.72, "first_layer_above_highest_ceramic_atom_angstrom": 2.02, "first_layer_to_nearest_ceramic_atom": {"N–Al": {"least_angstrom": 5.93, "mean_angstrom": 6.49, "film_atoms": 10, "film_atoms_near_the_least": 2, "near_means_within_angstrom": 0.35}, "N–V": {"least_angstrom": 2.06, "mean_angstrom": 2.24, "film_atoms": 10, "film_atoms_near_the_least": 8, "near_means_within_angstrom": 0.35}, "N–C": {"least_angstrom": 2.69, "mean_angstrom": 3.33, "film_atoms": 10, "film_atoms_near_the_least": 2, "near_means_within_angstrom": 0.35}, "Ti–Al": {"least_angstrom": 6.67, "mean_angstrom": 6.77, "film_atoms": 10, "film_atoms_near_the_least": 10, "near_means_within_angstrom": 0.35}, "Ti–V": {"least_angstrom": 2.47, "mean_angstrom": 2.61, "film_atoms": 10, "film_atoms_near_the_least": 10, "near_means_within_angstrom": 0.35}, "Ti–C": {"least_angstrom": 3.39, "mean_angstrom": 3.55, "film_atoms": 10, "film_atoms_near_the_least": 10, "near_means_within_angstrom": 0.35}}, "in_the_top_angstrom_of_a_cell_of_the_bare_face": "1 V", "area_angstrom2": 86.2, "film_principal_strains": [0.0358, -0.0677], "angle_as_laid_between_film_shortest_in_plane_bond_and_face_shortest_repeat_degrees": 0.0, "k_mesh": [3, 3, 1], "crystals": ["V₂AlC is indexed in P63/mmc, with a = 2.880 Å, c = 13.098 Å, as DFT relaxed it. It started from the Materials Project's entry mp-1025497, which PET-MAD relaxed first."], "structure_relaxed_by_PET_MAD": {"cell_angstrom": [[8.64, 0.0, 0.0], [2.88, 9.977, 0.0], [0.0, 0.0, 30.634]], "elements": ["Al", "Al", "Al", "Al", "Al", "Al", "Al", "Al", "Al", "Al", "Al", "Al", "V", "V", "V", "V", "V", "V", "V", "V", "V", "V", "V", "V", "C", "C", "C", "C", "C", "C", "C", "C", "C", "C", "C", "C", "V", "V", "V", "V", "V", "V", "V", "V", "V", "V", "V", "V", "Al", "Al", "Al", "Al", "Al", "Al", "Al", "Al", "Al", "Al", "Al", "Al", "V", "V", "V", "V", "V", "V", "V", "V", "V", "V", "V", "V", "C", "C", "C", "C", "C", "C", "C", "C", "C", "C", "C", "C", "V", "V", "V", "V", "V", "V", "V", "V", "V", "V", "V", "V", "Ti", "Ti", "Ti", "Ti", "Ti", "Ti", "Ti", "Ti", "Ti", "Ti", "N", "N", "N", "N", "N", "N", "N", "N", "N", "N", "Ti", "Ti", "Ti", "Ti", "Ti", "Ti", "Ti", "Ti", "Ti", "Ti", "N", "N", "N", "N", "N", "N", "N", "N", "N", "N", "Ti", "Ti", "Ti", "Ti", "Ti", "Ti", "Ti", "Ti", "Ti", "Ti", "N", "N", "N", "N", "N", "N", "N", "N", "N", "N", "Ti", "Ti", "Ti", "Ti", "Ti", "Ti", "Ti", "Ti", "Ti", "Ti", "N", "N", "N", "N", "N", "N", "N", "N", "N", "N"], "positions_angstrom": [[8.641, 1.662, 5.5], [2.881, 1.662, 5.5], [1.441, 4.156, 5.5], [5.761, 1.662, 5.5], [4.321, 4.156, 5.5], [2.881, 6.65, 5.5], [7.201, 4.156, 5.5], [5.761, 6.65, 5.5], [4.321, 9.144, 5.5], [8.641, 6.65, 5.5], [7.201, 9.144, 5.5], [10.081, 9.144, 5.5], [1.44, 0.832, 7.651], [4.32, 0.832, 7.651], [2.88, 3.326, 7.651], [7.2, 0.832, 7.651], [5.76, 3.326, 7.651], [4.32, 5.82, 7.651], [8.64, 3.326, 7.651], [7.2, 5.82, 7.651], [5.76, 8.314, 7.651], [10.08, 5.82, 7.651], [8.64, 8.314, 7.651], [2.88, 8.314, 7.651], [11.52, 9.976, 8.779], [5.76, 9.976, 8.779], [1.44, 2.494, 8.779], [8.64, 9.976, 8.779], [4.32, 2.494, 8.779], [2.88, 4.988, 8.779], [7.2, 2.494, 8.779], [5.76, 4.988, 8.779], [4.32, 7.482, 8.779], [8.64, 4.988, 8.779], [7.2, 7.482, 8.779], [10.08, 7.482, 8.779], [8.64, 1.663, 9.905], [2.88, 1.663, 9.905], [1.44, 4.157, 9.905], [5.76, 1.663, 9.905], [4.32, 4.157, 9.905], [2.88, 6.651, 9.905], [7.2, 4.157, 9.905], [5.76, 6.651, 9.905], [4.32, 9.145, 9.905], [8.64, 6.651, 9.905], [7.2, 9.145, 9.905], [10.08, 9.145, 9.905], [1.443, 0.846, 12.067], [4.322, 0.823, 12.093], [2.87, 3.313, 12.072], [7.189, 0.842, 12.069], [5.777, 3.31, 12.079], [4.327, 5.812, 12.066], [8.631, 3.339, 12.069], [7.202, 5.814, 12.083], [5.773, 8.309, 12.07], [10.061, 5.82, 12.071], [8.622, 8.308, 12.075], [2.872, 8.315, 12.059], [8.628, 1.731, 14.247], [2.879, 1.634, 14.269], [1.42, 4.15, 14.253], [5.773, 1.645, 14.29], [4.334, 4.098, 14.192], [2.874, 6.644, 14.2], [7.21, 4.168, 14.301], [5.774, 6.642, 14.255], [4.355, 9.149, 14.199], [8.62, 6.665, 14.295], [7.202, 9.123, 14.303], [10.022, 9.164, 14.227], [11.509, 10.037, 15.201], [5.726, 9.95, 15.405], [1.42, 2.529, 15.39], [8.653, 9.957, 15.434], [4.329, 2.413, 15.37], [2.863, 4.931, 15.286], [7.227, 2.532, 15.426], [5.771, 4.952, 15.366], [4.285, 7.439, 15.334], [8.651, 5.055, 15.427], [7.182, 7.493, 15.44], [10.112, 7.509, 15.35], [1.348, 0.873, 16.484], [4.298, 0.673, 16.579], [2.95, 3.256, 16.482], [7.275, 0.873, 16.527], [5.706, 3.274, 16.532], [4.281, 5.635, 16.359], [8.667, 3.482, 16.589], [7.138, 5.883, 16.614], [5.633, 8.258, 16.511], [10.189, 5.868, 16.484], [8.718, 8.259, 16.595], [2.922, 8.48, 16.335], [20.19, 11.897, 18.796], [15.842, 12.218, 18.805], [13.716, 14.073, 18.789], [18.321, 14.03, 18.826], [16.241, 16.08, 18.782], [14.033, 17.999, 18.776], [20.42, 16.045, 18.781], [18.498, 18.054, 18.788], [13.68, 10.04, 18.796], [17.733, 10.086, 18.824], [18.017, 12.063, 18.514], [13.696, 12.056, 18.501], [20.307, 13.926, 18.74], [15.819, 14.128, 17.804], [13.911, 16.048, 18.648], [20.571, 18.074, 18.722], [18.348, 16.019, 18.725], [16.372, 18.038, 18.675], [11.52, 9.967, 17.887], [15.734, 10.192, 18.74], [11.391, 10.054, 21.008], [15.714, 10.094, 20.893], [13.698, 12.06, 20.86], [18.013, 12.061, 20.842], [16.0, 14.064, 21.007], [13.988, 16.04, 20.847], [20.321, 14.024, 20.891], [18.297, 16.039, 20.89], [16.283, 18.051, 20.847], [20.614, 18.054, 20.89], [20.179, 12.036, 20.887], [15.857, 12.08, 20.89], [13.832, 14.052, 20.878], [18.176, 14.048, 20.901], [16.145, 16.045, 20.844], [14.132, 18.048, 20.835], [20.461, 16.041, 20.877], [18.455, 18.052, 20.877], [13.56, 10.064, 20.877], [17.864, 10.07, 20.895], [20.177, 12.06, 23.022], [15.857, 12.06, 23.022], [13.841, 14.055, 23.022], [18.161, 14.055, 23.022], [16.145, 16.05, 23.022], [14.129, 18.046, 23.022], [20.465, 16.05, 23.022], [18.449, 18.046, 23.022], [13.553, 10.064, 23.022], [17.873, 10.064, 23.022], [18.017, 12.06, 23.022], [13.697, 12.06, 23.022], [20.321, 14.055, 23.022], [16.001, 14.055, 23.022], [13.985, 16.05, 23.022], [20.609, 18.046, 23.022], [18.305, 16.05, 23.022], [16.289, 18.046, 23.022], [11.393, 10.064, 23.022], [15.713, 10.064, 23.022], [11.393, 10.064, 25.134], [15.713, 10.064, 25.134], [13.697, 12.06, 25.134], [18.017, 12.06, 25.134], [16.001, 14.055, 25.134], [13.985, 16.05, 25.134], [20.321, 14.055, 25.134], [18.305, 16.05, 25.134], [16.289, 18.046, 25.134], [20.609, 18.046, 25.134], [20.177, 12.06, 25.134], [15.857, 12.06, 25.134], [13.841, 14.055, 25.134], [18.161, 14.055, 25.134], [16.145, 16.05, 25.134], [14.129, 18.046, 25.134], [20.465, 16.05, 25.134], [18.449, 18.046, 25.134], [13.553, 10.064, 25.134], [17.873, 10.064, 25.134]]}, "structure_relaxed_by_DFT": {"cell_angstrom": [[8.64, 0.0, 0.0], [2.88, 9.977, 0.0], [0.0, 0.0, 30.634]], "elements": ["Al", "Al", "Al", "Al", "Al", "Al", "Al", "Al", "Al", "Al", "Al", "Al", "V", "V", "V", "V", "V", "V", "V", "V", "V", "V", "V", "V", "C", "C", "C", "C", "C", "C", "C", "C", "C", "C", "C", "C", "V", "V", "V", "V", "V", "V", "V", "V", "V", "V", "V", "V", "Al", "Al", "Al", "Al", "Al", "Al", "Al", "Al", "Al", "Al", "Al", "Al", "V", "V", "V", "V", "V", "V", "V", "V", "V", "V", "V", "V", "C", "C", "C", "C", "C", "C", "C", "C", "C", "C", "C", "C", "V", "V", "V", "V", "V", "V", "V", "V", "V", "V", "V", "V", "Ti", "Ti", "Ti", "Ti", "Ti", "Ti", "Ti", "Ti", "Ti", "Ti", "N", "N", "N", "N", "N", "N", "N", "N", "N", "N", "Ti", "Ti", "Ti", "Ti", "Ti", "Ti", "Ti", "Ti", "Ti", "Ti", "N", "N", "N", "N", "N", "N", "N", "N", "N", "N", "Ti", "Ti", "Ti", "Ti", "Ti", "Ti", "Ti", "Ti", "Ti", "Ti", "N", "N", "N", "N", "N", "N", "N", "N", "N", "N", "Ti", "Ti", "Ti", "Ti", "Ti", "Ti", "Ti", "Ti", "Ti", "Ti", "N", "N", "N", "N", "N", "N", "N", "N", "N", "N"], "positions_angstrom": [[8.641, 1.662, 5.5], [2.881, 1.662, 5.5], [1.441, 4.156, 5.5], [5.761, 1.662, 5.5], [4.321, 4.156, 5.5], [2.881, 6.65, 5.5], [7.201, 4.156, 5.5], [5.761, 6.65, 5.5], [4.321, 9.144, 5.5], [8.641, 6.65, 5.5], [7.201, 9.144, 5.5], [10.081, 9.144, 5.5], [1.44, 0.832, 7.651], [4.32, 0.832, 7.651], [2.88, 3.326, 7.651], [7.2, 0.832, 7.651], [5.76, 3.326, 7.651], [4.32, 5.82, 7.651], [8.64, 3.326, 7.651], [7.2, 5.82, 7.651], [5.76, 8.314, 7.651], [10.08, 5.82, 7.651], [8.64, 8.314, 7.651], [2.88, 8.314, 7.651], [11.52, 9.976, 8.779], [5.76, 9.976, 8.779], [1.44, 2.494, 8.779], [8.64, 9.976, 8.779], [4.32, 2.494, 8.779], [2.88, 4.988, 8.779], [7.2, 2.494, 8.779], [5.76, 4.988, 8.779], [4.32, 7.482, 8.779], [8.64, 4.988, 8.779], [7.2, 7.482, 8.779], [10.08, 7.482, 8.779], [8.64, 1.663, 9.905], [2.88, 1.663, 9.905], [1.44, 4.157, 9.905], [5.76, 1.663, 9.905], [4.32, 4.157, 9.905], [2.88, 6.651, 9.905], [7.2, 4.157, 9.905], [5.76, 6.651, 9.905], [4.32, 9.145, 9.905], [8.64, 6.651, 9.905], [7.2, 9.145, 9.905], [10.08, 9.145, 9.905], [1.442, 0.843, 12.046], [4.325, 0.826, 12.077], [2.868, 3.313, 12.054], [7.192, 0.836, 12.049], [5.782, 3.308, 12.06], [4.329, 5.814, 12.049], [8.626, 3.348, 12.045], [7.201, 5.816, 12.066], [5.779, 8.309, 12.053], [10.062, 5.824, 12.05], [8.622, 8.31, 12.056], [2.873, 8.313, 12.04], [8.628, 1.736, 14.191], [2.871, 1.635, 14.224], [1.407, 4.16, 14.205], [5.78, 1.643, 14.247], [4.335, 4.1, 14.153], [2.871, 6.646, 14.163], [7.211, 4.171, 14.261], [5.771, 6.64, 14.22], [4.347, 9.15, 14.153], [8.622, 6.674, 14.249], [7.203, 9.127, 14.264], [10.036, 9.162, 14.183], [11.508, 10.047, 15.152], [5.731, 9.945, 15.363], [1.414, 2.532, 15.34], [8.648, 9.954, 15.4], [4.33, 2.406, 15.322], [2.862, 4.931, 15.229], [7.234, 2.531, 15.384], [5.764, 4.957, 15.327], [4.286, 7.46, 15.284], [8.647, 5.053, 15.384], [7.183, 7.487, 15.403], [10.11, 7.516, 15.3], [1.34, 0.857, 16.42], [4.298, 0.68, 16.529], [2.95, 3.276, 16.407], [7.274, 0.867, 16.48], [5.704, 3.266, 16.485], [4.272, 5.659, 16.324], [8.673, 3.477, 16.544], [7.138, 5.863, 16.561], [5.638, 8.246, 16.459], [10.181, 5.863, 16.419], [8.734, 8.254, 16.549], [2.918, 8.481, 16.287], [20.2, 11.901, 18.739], [15.852, 12.244, 18.735], [13.706, 14.086, 18.713], [18.337, 14.04, 18.768], [16.319, 16.104, 18.691], [14.007, 17.984, 18.69], [20.418, 16.059, 18.723], [18.517, 18.075, 18.728], [13.695, 10.051, 18.725], [17.74, 10.097, 18.767], [18.019, 12.078, 18.444], [13.708, 12.068, 18.458], [20.311, 13.938, 18.683], [15.797, 14.149, 17.752], [13.91, 16.052, 18.595], [20.582, 18.083, 18.675], [18.359, 16.029, 18.674], [16.384, 18.046, 18.62], [11.543, 9.969, 17.844], [15.746, 10.204, 18.691], [11.4, 10.063, 20.935], [15.721, 10.108, 20.822], [13.706, 12.067, 20.771], [18.033, 12.065, 20.777], [16.019, 14.067, 20.937], [14.015, 16.047, 20.785], [20.337, 14.029, 20.821], [18.311, 16.051, 20.828], [16.282, 18.055, 20.786], [20.628, 18.058, 20.829], [20.195, 12.042, 20.829], [15.866, 12.093, 20.827], [13.842, 14.06, 20.812], [18.195, 14.057, 20.845], [16.156, 16.041, 20.776], [14.141, 18.061, 20.768], [20.475, 16.048, 20.825], [18.465, 18.062, 20.822], [13.571, 10.07, 20.811], [17.869, 10.074, 20.839], [20.189, 12.066, 22.958], [15.87, 12.066, 22.958], [13.854, 14.061, 22.958], [18.173, 14.061, 22.958], [16.157, 16.056, 22.958], [14.142, 18.051, 22.958], [20.477, 16.056, 22.958], [18.461, 18.051, 22.958], [13.566, 10.07, 22.958], [17.885, 10.07, 22.958], [18.03, 12.066, 22.958], [13.71, 12.066, 22.958], [20.333, 14.061, 22.958], [16.014, 14.061, 22.958], [13.998, 16.056, 22.958], [20.621, 18.051, 22.958], [18.318, 16.056, 22.958], [16.302, 18.051, 22.958], [11.406, 10.07, 22.958], [15.726, 10.07, 22.958], [11.406, 10.07, 25.071], [15.726, 10.07, 25.071], [13.71, 12.066, 25.071], [18.029, 12.066, 25.071], [16.014, 14.061, 25.071], [13.998, 16.056, 25.071], [20.333, 14.061, 25.071], [18.317, 16.056, 25.071], [16.302, 18.051, 25.071], [20.621, 18.051, 25.071], [20.189, 12.066, 25.071], [15.87, 12.066, 25.071], [13.854, 14.061, 25.071], [18.173, 14.061, 25.071], [16.157, 16.056, 25.071], [14.142, 18.051, 25.071], [20.477, 16.056, 25.071], [18.461, 18.051, 25.071], [13.566, 10.07, 25.071], [17.885, 10.07, 25.071]]}, "notes_on_the_results": {"warnings": ["The first layer has been pulled out of shape. For 2 of its 10 N, the nearest atom of the film's other layers is 3.10 to 3.19 Å away, against 2.11 Å as it was laid. Parting the film just behind that layer wasn't calculated."]}, "run_times": ["search of a film's placings with PET-MAD (176 atoms): 133 s on 16 vCPUs (AMD EPYC).", "r²SCAN+rVV10 relaxation of a slab, 5 runs (80 to 176 atoms): 58 to 1,000 s each on 16 vCPUs (AMD EPYC, Intel Xeon)."]}